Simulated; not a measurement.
{"formula": "Cr(C3H6O)2(SCN)2", "space_group": "P-1", "property": "electric field gradients and quadrupole couplings", "method": {"name": "r²SCAN+rVV10", "program": "dft", "known_error": "In our tests on 74 crystals, none a known magnet or with a U, 83 quadrupole couplings lay typically 10% from the measured ones, but small ones can be far off, and in four salts with nearly degenerate d orbitals Fe's Mössbauer splittings were mostly 1.6 to 3 times too large."}, "notes": ["The gradients are for atoms at rest. Vzz is the tensor's principal value of largest size. A coupling is the size of eQVzz/h, for the isotope's tabulated quadrupole moment Q (Stone, IAEA, INDC(NDS)-0833, 2021). A site's number counts its element's sites in the structure's order.", "The gradients are those of the magnetic state, whose order, uneven filling of the orbitals or slight distortion can give a site a gradient or an asymmetry that the structure's symmetry forbids. Where it makes a site's atoms differ, the largest is given. An NQR line leaves out the hyperfine field of that order, which would split it.", "Our tests had no ²H, and no ¹⁴N in a molecule. Where water or a CH₃, NH₃ or NH₄ group turns, a measured coupling is an average, and can be far smaller.", "The remaining notes are on the crystal's structure and ground state.", "Without a U, the gap in r²SCAN+rVV10 of a compound with moments on an open d shell can be several times too narrow.", "r²SCAN+rVV10 can choose the wrong magnetic order, or give one to a crystal that really has none."], "caution": "Some of these results are doubtful; see the notes after them.", "structure": {"cell": {"a": 5.668, "b": 7.584, "c": 7.703, "alpha": 108.22, "beta": 99.58, "gamma": 99.09}, "sites": [["N", "2i", 0.2231, 0.8438, 0.8849], ["H", "2i", 0.0457, 0.7885, 0.5381], ["H", "2i", 0.1009, 0.5748, 0.3979], ["H", "2i", 0.1878, 0.3624, 0.6604], ["H", "2i", 0.3952, 0.6743, 0.1768], ["H", "2i", 0.463, 0.9256, 0.2437], ["H", "2i", 0.4827, 0.8093, 0.4163], ["Cr", "1a", 0, 0, 0], ["C", "2i", -0.0098, 0.3099, 0.6072], ["C", "2i", 0.1182, 0.7961, 0.2814], ["C", "2i", 0.3823, 0.8071, 0.2814], ["C", "2i", 0.3845, 0.7791, 0.8318], ["O", "2i", 0.0139, 0.1295, 0.8056], ["S", "2i", 0.3899, 0.3033, 0.2406]], "relaxed_in": "r²SCAN+rVV10", "starting_structure": "a measured one from the Crystallography Open Database"}, "values": {"sites": {"N": {"Vzz_1e21_V_per_m2": -2.42, "asymmetry": 0.18, "Vzz_axis": "towards a neighbouring C", "isotope": "14N", "quadrupole_coupling_size_MHz": 1.19, "highest_NQR_line_MHz": 0.948}, "H1": {"Vzz_1e21_V_per_m2": 2.68, "asymmetry": 0.03, "isotope": "2H", "quadrupole_coupling_size_MHz": 0.185, "highest_NQR_line_MHz": 0.14}, "H2": {"Vzz_1e21_V_per_m2": 2.79, "asymmetry": 0.05, "isotope": "2H", "quadrupole_coupling_size_MHz": 0.193, "highest_NQR_line_MHz": 0.147}, "H3": {"Vzz_1e21_V_per_m2": 2.79, "asymmetry": 0.03, "isotope": "2H", "quadrupole_coupling_size_MHz": 0.193, "highest_NQR_line_MHz": 0.146}, "H4": {"Vzz_1e21_V_per_m2": 2.71, "asymmetry": 0.03, "isotope": "2H", "quadrupole_coupling_size_MHz": 0.187, "highest_NQR_line_MHz": 0.142}, "H5": {"Vzz_1e21_V_per_m2": 2.83, "asymmetry": 0.03, "isotope": "2H", "quadrupole_coupling_size_MHz": 0.195, "highest_NQR_line_MHz": 0.148}, "H6": {"Vzz_1e21_V_per_m2": 2.72, "asymmetry": 0.04, "isotope": "2H", "quadrupole_coupling_size_MHz": 0.188, "highest_NQR_line_MHz": 0.143}, "Cr": {"Vzz_1e21_V_per_m2": 3.57, "asymmetry": 0.67, "isotope": "53Cr", "quadrupole_coupling_size_MHz": 13.0, "highest_NQR_line_MHz": 6.95}, "C1": {"Vzz_1e21_V_per_m2": 0.76, "asymmetry": 0.91}, "C2": {"Vzz_1e21_V_per_m2": 5.92, "asymmetry": 0.4}, "C3": {"Vzz_1e21_V_per_m2": -0.84, "asymmetry": 0.9}, "C4": {"Vzz_1e21_V_per_m2": -3.15, "asymmetry": 0.08}, "O": {"Vzz_1e21_V_per_m2": -15.8, "asymmetry": 0.06, "isotope": "17O", "quadrupole_coupling_size_MHz": 9.8, "highest_NQR_line_MHz": 2.94}, "S": {"Vzz_1e21_V_per_m2": 20.0, "asymmetry": 0.12, "isotope": "33S", "quadrupole_coupling_size_MHz": 33.6, "highest_NQR_line_MHz": 16.9}}}, "ground_state": {"method": "r²SCAN+rVV10", "program": "dft", "energy_above_hull_meV_per_atom": 218, "magnetic_order": "antiferromagnetic"}, "notes_on_the_results": {"notes": ["By Löwdin's projections, N's p orbital along the axis of Vzz holds 1.42 electrons, and the two across it 1.28 each on average. These counts move charge from anions to cations, so they compare only between sites with like neighbours, and to about 0.03 electron. In our tests an imbalance of under 0.2 electron followed the gradient poorly.", "Where the asymmetry is near 1, Vzz's sign and axis say little.", "The remaining notes are on the crystal's structure and ground state.", "Its volume ends 6% smaller than in the measured structure from which it began. The calculation leaves out thermal and zero-point expansion."]}, "run_times": {"this_property": ["r²SCAN+rVV10 single point with electric field gradients (54 atoms, 75 k-points, spin-polarised): 56 s on 16 vCPUs (AMD EPYC).", "r²SCAN+rVV10 single point (54 atoms, 75 k-points, spin-polarised): 2.3 min on 16 vCPUs (AMD EPYC).", "Together these used 51 vCPU-minutes."]}}